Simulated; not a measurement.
{"formula": "Rh2HfAl", "space_group": "Fm-3m", "property": "optical response and colour of a metal", "method": {"name": "r²SCAN", "program": "dft", "known_error": "In our tests on 21 metals, its reflectance near 633 nm missed the measured one by 4 percentage points in the median, but by 19 to 28 in copper, TiN and AuAl₂, and in an earlier test by 38 in VN."}, "notes": ["The spectrum is that of independent particles, without local fields or spin–orbit coupling. The free electrons' damping isn't calculated, but taken as 0.1 eV. The transitions between bands are smeared by 0.1 eV, and their lifetimes, which would smooth peaks and dips, are left out.", "A reflectance is a flat surface's at normal incidence, and the colour is that of its mirror reflection in daylight. They and ε are means over polarisations. The film is free-standing and has that mean ε, and the sunlight is AM1.5G. The sphere is far smaller than the wavelength, and a value for a range is a mean over photon energy. The dip is the lowest clear local minimum from 390 to 750 nm, and its place is only rough.", "These are the figures of the magnetic order that is given, and can change much with that order. The plasma energy and colour can be far off if the moments are false.", "The lowest plasmon is taken as the first energy at which ε₁ rises through zero with an ε₂ under 2, or under 5 if that zero is sharp. The strongest peak of energy loss can lie far higher. Over 8 eV ε₁ often grazes zero, so the plasmon can be many eV wide, and another zero could have counted. Its energy hasn't been tested against measurement."], "caution": "The crystal's structure or ground state is in some doubt; see the notes after the results.", "structure": {"cell": {"a": 6.262}, "sites": [["Rh", "8c", 0.25, 0.25, 0.25], ["Hf", "4a", 0, 0, 0], ["Al", "4b", 0.5, 0.5, 0.5]], "relaxed_in": "r²SCAN", "starting_structure": "a calculated one from the Materials Project"}, "values": {"unscreened_plasma_energy_of_free_electrons_eV": 4.67, "lowest_plasmon_eV": 16.1, "interband_onset_eV": null, "reflectance_percent": {"450 nm": 34, "550 nm": 41, "633 nm": 48, "650 nm": 48}, "permittivity_at_633_nm": {"ε1": 3.6, "ε2": 17}, "dip_in_reflectance": {"wavelength_nm": 490, "reflectance_percent": 29}, "interband_ε2": {"0.5 eV": 7.5, "0.75 eV": 7.5, "1 eV": 12, "1.25 eV": 21, "1.5 eV": 16, "2 eV": 16, "3 eV": 12, "5 eV": 15}, "colour_CIELAB": {"L*": 70, "a*": 8, "b*": 9, "C*": 12}, "sunlight_absorbed_by_an_opaque_piece_percent": 53, "daylight_through_a_10_nm_film_percent": 38, "absorption_of_a_small_sphere_in_water_um2_per_um3": {"400 to 700 nm": 13, "700 to 1350 nm": 6.5}, "mean_interband_ε2_from_800_to_2500_nm": 13}, "ground_state": {"method": "r²SCAN", "program": "dft", "energy_above_hull_meV_per_atom": 20, "magnetic_order": "ferromagnetic", "kind_of_order_is_decided_in_this_method": false}, "notes_on_the_results": {"notes": ["The mean ε₁ first rises through zero at 0.90 eV, but with an ε₂ of 12 that is too damped to count as a plasmon. The lowest zero that is sharp, or has little loss, is the plasmon at 16.10 eV.", "Up to 8 eV, the mean ε₂ of the transitions between bands has local peaks of 21 at 1.3 eV, 18 at 3.8 eV and 16 at 4.8 eV. It is already over 1 at 0.3 eV, the lowest energy that is looked at, so no onset is given. A clear window, in which it stays under 1 just above the plasmon, is looked for only where the plasmon lies under 5 eV.", "Between 0.5 and 5 eV, a small sphere of it in water absorbs with its most prominent peak at 2.32 eV, where its cross-section for each volume is 19 μm² per μm³ and ε is 2.1 + 9.3i. By 5 eV that cross-section has risen further, to 33. The sphere's plasmon needs ε₁ near −3.5 and a small ε₂.", "The remaining notes are on the crystal's structure and ground state.", "The crystal lies 20 meV per atom above another structure of this formula, one from OQMD in space group I4/mmm.", "The magnetic order is undecided, since the lowest states are too close to rank with confidence. DFT often gives a metal weak moments that the real one lacks, so this one's may not be real.", "The moments vanish in a run with spin–orbit coupling, so the magnetic order that is given may exist only without it."]}, "run_times": {"this_property": ["r²SCAN single point with independent-particle optics (4 atoms, 15×15×15 k-mesh, 68 bands, k·p interpolation between the k-points, spin-polarised): 75 s on 4 vCPUs (AMD EPYC)."]}}